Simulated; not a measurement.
{"formula": "K2NaAgSe2", "space_group": "Ibam", "property": "band gap", "method": {"name": "HSE06, without phonons or spin–orbit coupling, but for the values that name the coupling", "program": "dft", "known_error": "In our tests on 80 compounds of Cu or Ag, HSE06 missed the measured gap by 0.35 eV on average, and was usually too narrow."}, "values": {"band_gap_eV": 2.18, "gap_type": "direct", "valence_top_at": "Γ", "conduction_bottom_at": "Γ", "least_direct_gap_eV": 2.18, "band_gap_with_spin_orbit_eV": 2.13}, "structure": {"cell": {"a": 6.501, "b": 15.217, "c": 6.459}, "sites": [["K", "8j", 0.2411, 0.3279, 0], ["Na", "4a", 0, 0, 0.25], ["Ag", "4b", 0.5, 0, 0.25], ["Se", "8j", 0.2425, 0.6095, 0]], "relaxed_in": "r²SCAN+rVV10", "starting_structure": "a calculated one from the Alexandria database"}, "ground_state": {"method": "r²SCAN+rVV10", "program": "dft", "energy_above_hull_meV_per_atom": 10, "band_gap_eV": 1.68, "magnetic_order": "none"}, "notes_on_the_results": {"notes": ["The gap with spin–orbit coupling is HSE06's, less the 0.05 eV that the coupling takes from the gap in r²SCAN on this structure."]}, "run_times": {"this_property": ["HSE06 single point with band energies (12 atoms, 32 k-points, bands at 3 k-points): 57 s on 16 vCPUs (Intel Xeon).", "r²SCAN single point, 2 runs (12 atoms): 10 s (32 k-points) and 22 s (120 k-points) on 4 vCPUs (Intel Xeon).", "r²SCAN single point with band energies, 2 runs (12 atoms, 32 k-points): 14 s (bands at 5 k-points) and 30 s (bands at 47 k-points) on 4 vCPUs (Intel Xeon).", "r²SCAN+SOC single point with band energies (12 atoms, 32 k-points, with a search for the band edges over many further k-points): 19 s on 16 vCPUs (Intel Xeon).", "Together these used 25 vCPU-minutes.", "Of these, the runs added for a study of the band edges with spin–orbit coupling (methods run: r²SCAN, r²SCAN+SOC) used 10 vCPU-minutes.", "A calculation may also rest on runs that weren't added for it."]}}